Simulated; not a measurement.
{"formula": "La2AgCuO2S2", "space_group": "P-4m2", "property": "Seebeck coefficient against doping and temperature", "of": {"carriers": "holes"}, "method": {"name": "Boltzmann equation at a constant relaxation time, on HSE06's bands with spin–orbit coupling, as our own script fitted them to its levels and r²SCAN's", "program": "The DFT code and BoltzTraP2 26.3.1", "known_error": "In our only tests with gaps over 1 eV in r²SCAN, on three oxides and TiCoSb, whose gaps reach 2.2 eV, it fell short of all 14 measured coefficients, typically by a third. Our checks add no k-points between the lines that a note describes, so a value can occasionally be off by several times what they show, above all where many bands cross near an edge, as in a supercell."}, "notes": ["Each mass is that of one parabolic band with as many holes and the same conductivity or Seebeck coefficient.", "The values without an axis are for grains of all orientations side by side.", "While one sign of carrier conducts, the coefficient depends on how the relaxation time changes with energy, and not on its length. The second set of values has scattering in proportion to the density of states, which in doped crystals missed measurements by more, nearly always falling short, and sometimes had the wrong sign.", "The highest power factor is sought among the dopings of 10¹⁷ to 10²¹ per cm³ that give the coefficient the carriers' own sign, and leave the Fermi level within 0.5 eV of the gap.", "Doping only moves the Fermi level in the static crystal's bands, which is crude at 10²¹ per cm³. Phonon drag and polarons are left out, and whether the crystal can be so doped or so heated isn't calculated.", "The remaining notes are on the crystal's structure and ground state.", "r²SCAN binds monovalent Cu in oxides too weakly against divalent Cu and the metal, by about 0.1 eV for each Cu atom in our test against measurement. So it makes Cu₂O unstable against CuO and Cu, though the real one is stable.", "r²SCAN puts Cu's and Ag's filled d levels too high, so such a compound's gap is typically 0.6 to 1.1 eV too narrow, and can close."], "structure": {"cell": {"a": 4.03, "c": 8.827}, "sites": [["Ag", "1a", 0, 0, 0], ["La", "2g", 0, 0.5, 0.3586], ["Cu", "1b", 0.5, 0.5, 0], ["O", "1c", 0.5, 0.5, 0.5], ["O", "1d", 0, 0, 0.5], ["S", "2g", 0, 0.5, 0.8224]], "relaxed_in": "r²SCAN", "starting_structure": "a calculated one from the Open Quantum Materials Database"}, "values": {"net_doping_per_cm3": [1e+18, 1e+19, 1e+20, 1e+21], "seebeck_coefficient_microvolt_per_K": {"300 K": [565, 369, 185, 57], "600 K": [664, 466, 272, 105], "900 K": [718, 520, 323, 142]}, "seebeck_coefficient_with_scattering_by_density_of_states_microvolt_per_K": {"300 K": [483, 290, 121, 28], "600 K": [592, 395, 205, 63], "900 K": [654, 456, 262, 95]}, "seebeck_coefficient_by_axis_microvolt_per_K": {"a": {"300 K": [569, 373, 190, 61], "600 K": [669, 472, 278, 108], "900 K": [721, 523, 327, 143]}, "c": {"300 K": [542, 345, 158, 11], "600 K": [622, 424, 229, 71], "900 K": [684, 486, 291, 133]}}, "conductivity_over_relaxation_time_1e18_per_ohm_m_s": {"300 K": [0.029, 0.29, 2.8, 21], "600 K": [0.024, 0.24, 2.4, 19], "900 K": [0.02, 0.2, 2.0, 17]}, "conductivity_over_relaxation_time_by_axis_1e18_per_ohm_m_s": {"a": {"300 K": [0.038, 0.38, 3.7, 29], "600 K": [0.032, 0.32, 3.2, 26], "900 K": [0.028, 0.28, 2.7, 24]}, "c": {"300 K": [0.013, 0.13, 1.2, 4.3], "600 K": [0.0082, 0.081, 0.75, 3.9], "900 K": [0.0057, 0.057, 0.54, 3.7]}}, "fermi_level_below_the_valence_band_top_eV": {"300 K": [-0.1, -0.04, 0.04, 0.17], "600 K": [-0.26, -0.14, -0.02, 0.16], "900 K": [-0.46, -0.28, -0.09, 0.13]}, "conductivity_mass_in_electron_masses": {"300 K": [0.96, 0.96, 1.0, 1.4], "600 K": [1.2, 1.2, 1.2, 1.5], "900 K": [1.4, 1.4, 1.4, 1.7]}, "seebeck_mass_in_electron_masses": {"300 K": [1.7, 1.8, 1.8, 1.9], "600 K": [1.9, 1.9, 1.9, 1.9], "900 K": [1.9, 1.9, 1.9, 1.9]}, "highest_power_factor_over_relaxation_time_1e10_W_per_m_K2_s": {"300 K": 10, "600 K": 24, "900 K": 35}, "doping_at_that_power_factor_per_cm3": {"300 K": 2e+20, "600 K": 4e+20, "900 K": 7e+20}, "seebeck_coefficient_at_that_power_factor_microvolt_per_K": {"300 K": 139, "600 K": 158, "900 K": 167}, "gap_of_these_bands_eV": 2.59}, "ground_state": {"method": "r²SCAN", "program": "dft", "energy_above_hull_meV_per_atom": 33, "magnetic_order": "none"}, "notes_on_the_results": {"notes": ["The bands are r²SCAN's, corrected by a fit to HSE06's own levels at 51 k-points. Near the edges the fit misses a point that is left out of it by about 3 meV, on average.", "The bands have a gap of 2.59 eV, against a gap of 1.86 eV in r²SCAN with spin–orbit coupling. HSE06 places f bands only roughly, so these results would be unreliable if the narrow f bands of La lay near a band edge, which this calculation doesn't tell.", "Within 0.3 eV of their top, the valence bands have maxima at Γ (one valley) and at Γ (one valley, 0.02 eV lower).", "The sums count the calculated bands' states within 1.2 eV of the band edges, with BoltzTraP2's limit on the Fermi function's argument (fd._FD_XMAX) set to 60. For the second set, our script finds the mean squared velocity at each energy in bins of 0.005 meV, on up to eight randomly shifted k-meshes.", "BoltzTraP2 interpolated the bands from 283 k-points that symmetry leaves distinct, and misses further points near the edges by about 1 meV. The crystal's lattice planes lie up to 8.8 Å apart, so each k-point near a band edge was put on a line of 12 across the zone, at right angles to those planes. As a check, the sums were repeated with lines of half as many, and with a Fourier series that is smoother from one line to the next, each time with other random shifts. That changes the given tables of Seebeck coefficients and conductivities by 1% or less, with a coefficient's size taken as at least 86 μV/K and at most 500."]}, "run_times": {"this_property": ["r²SCAN+SOC single point with band energies, 3 runs (8 atoms, 64 k-points): from 14 s (bands at 30 k-points) to 19 s (bands at 48 k-points) on 16 vCPUs (Intel Xeon), summing to 51 s.", "r²SCAN+SOC single point with band energies, 2 runs (8 atoms, 64 k-points): 26 s (bands at 10 k-points) and 46 s (bands at 13 k-points) on 4 vCPUs (Intel Xeon).", "Gaussian-process model of a hybrid's correction to the bands, 3 runs: 1 to 2 s each on 4 vCPUs (Intel Xeon), summing to 5 s.", "HSE06+SOC single point with band energies, 2 runs (8 atoms, 32 k-points, light settings): 50 s (bands at 18 k-points) and 67 s (bands at 23 k-points) on 16 vCPUs (AMD EPYC).", "r²SCAN+SOC single point with band energies, 2 runs (8 atoms, 64 k-points, bands at 91 k-points): 39 to 41 s each on 16 vCPUs (Intel Xeon).", "BoltzTraP2, band interpolation and Boltzmann transport, 3 runs (8 atoms, 12 bands): from 18 s (283 irreducible k-points) to 20 s (219 irreducible k-points) on 4 vCPUs (AMD EPYC), summing to 57 s.", "BoltzTraP2, band interpolation and search for valleys (8 atoms, 12 bands, 107 irreducible k-points): 3 s on 4 vCPUs (AMD EPYC).", "Together these used 75 vCPU-minutes."]}}